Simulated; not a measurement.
{"material": "amorphous SiO₂/largely crystalline HfO₂ with an oxide layer of 75% Ga and 25% W", "family": "dipole layers between amorphous silica and largely crystalline hafnia", "design": {"dopant": "W", "codopant": "Ga", "share": 75}, "added_cations_1e14_per_cm2": {"Ga": 5.44, "W": 1.81}, "method": "Learned potentials made this structure. NEP89 quenched the two films, and PET-MAD relaxed them, and then, with every mass set to 25 u, melted the middle of the stack at 5000 K, held it at 3200 K for 4.5 ps, cooled it to 1400 K in 9 ps and then to 100 K, and relaxed it. r²SCAN at 500 eV (PAW, Γ point, dipole correction) then relaxed it for up to 12 steps, towards 0.12 eV/Å. Atoms tagged 0 stayed where the potentials put them, and those tagged 2 moved as one body. The undoped stacks' and crystalline oxides' values were calculated beforehand in the DFT code, with the same PAW files. A threshold shift is the vacuum step of a blank, which is the same stack with a layer of HfO₂, less this stack's.", "check_against_measurements": "This method missed its check: for six elements, differences between mean shifts were 0.32 V off, where 0.25 was allowed and predicting no change gives 0.44. That supports a large change's direction, and not its size. The other quantities are unchecked. No measured shift was compared for Ga. No measured shift was compared for W.", "limits": "There is no silicon channel, gate metal or fixed charge, and the layer was put at the interface by hand. The potentials have no explicit long-range electrostatics. PET-MAD's energies favour large dipoles more than r²SCAN's do, so it probably exaggerates differences between layers. The slab's free faces can set its gap. The melt's height is fixed by an assumed volume for each oxide, which the added thickness mostly repeats.", "note": "This is one small glass. Its step scatters from glass to glass by 0.6 to 1.2 V, depending on the layer, so only the mean of many is a prediction. A state's shares are as the DFT code divides it among the atoms, and another division would give other shares.", "zero_of_the_shifts": "The blank only adds HfO₂ to HfO₂, which should shift nothing, yet its vacuum step lies 0.26 ± 0.05 V from that of the stack with no layer, for an unknown cause. So the zero of these shifts is unsure by about that much, and those from the blank were mostly more negative than the measured ones.", "threshold_shift_of_all_cells_V": {"mean": 0.185, "standard_error": 0.071, "cells": 127, "mean_from_the_stack_with_no_layer": 0.453}, "r2SCAN": {"vacuum_step_hafnia_less_silica_eV": -0.692, "slab_gap_eV": 3.362, "highest_filled_state_shares": {"Si": 0.0, "O": 0.95, "Hf": 0.05, "W": 0.0, "Ga": 0.0}, "lowest_empty_state_shares": {"Si": 0.0, "O": 0.41, "Hf": 0.04, "W": 0.45, "Ga": 0.09}, "threshold_shift_V": -0.713, "largest_force_left_eV_per_angstrom": 0.08, "dopants": {"Ga": {"effective_coordination_number": 4.07, "oxygen_bond_angstrom": 1.87, "share_of_its_oxygens_on_Si": 0.05, "share_of_its_oxygens_on_Hf": 0.8}, "W": {"effective_coordination_number": 4.23, "oxygen_bond_angstrom": 1.818, "share_of_its_oxygens_on_Si": 0.11, "share_of_its_oxygens_on_Hf": 0.56}}, "Si_O_Si_bridges": 47, "oxygens_on_one_Si": 2, "O_O_bonds": 0}, "structure_from_the_learned_potentials": {"cell_angstrom": [10.5, 10.5, 29.0], "elements": "Si O Si O O Si Si O Si O O O O Si O Si O O O O Si O Si O O Si Si Si O O O O Si O O Si O O O Si O O O Si O Si O O O O O O O Si Si O O O O O O O Si Si Si O Si O O Si O O O Hf O O O Hf Hf O Hf O O O O O O O O O O Hf O O O Hf O O O Hf O O O O O Hf O O O Hf O Hf O Hf Hf O Hf O O O O O Hf Hf O Hf Hf O O O Hf O Hf Hf O O Hf O O O Hf O Hf Hf O W Ga Ga O O O O Ga O O Ga O Ga W O O Ga O O O O O", "tags": "00001100011011111111101000011110101011010100110101001100111000000000110012211121221212212221111111212211222122122122121112221111221221122122211111111111111111111111111", "positions_angstrom": [[4.75, 7.036, 8.567], [2.42, 5.132, 5.821], [0.911, 1.338, 6.086], [9.968, 1.146, 5.317], [8.159, 0.866, 11.997], [7.297, 5.613, 9.208], [4.015, 5.354, 6.199], [6.361, 6.863, 8.777], [9.177, 10.267, 5.75], [10.38, 8.132, 9.948], [5.56, 0.547, 11.975], [8.077, 5.046, 7.92], [0.451, 4.075, 10.168], [3.948, 0.639, 12.021], [6.289, 4.621, 10.034], [10.323, 8.332, 11.572], [3.022, 4.397, 10.171], [9.051, 7.469, 12.185], [4.502, 0.254, 9.126], [2.162, 8.953, 9.046], [1.69, 4.689, 9.312], [4.184, 5.686, 7.808], [3.602, 9.42, 9.679], [8.884, 2.545, 8.032], [4.571, 6.675, 5.411], [6.017, 2.934, 6.174], [1.333, 4.062, 6.415], [6.768, 1.443, 11.442], [1.093, 7.818, 12.395], [3.765, 4.103, 16.567], [3.245, 9.974, 11.174], [9.097, 10.41, 7.39], [0.308, 3.764, 11.759], [2.568, 8.235, 5.43], [3.485, 2.12, 11.526], [8.727, 3.839, 7.058], [10.199, 9.929, 11.996], [6.828, 1.381, 9.812], [7.56, 3.459, 5.969], [8.614, 5.944, 11.829], [10.188, 4.301, 6.421], [6.663, 2.948, 11.987], [1.618, 2.688, 5.58], [0.97, 7.788, 8.783], [1.453, 6.262, 8.987], [9.669, 0.852, 11.424], [4.386, 8.223, 7.507], [10.419, 2.19, 11.961], [6.209, 0.022, 7.426], [9.736, 0.788, 9.823], [0.701, 8.116, 7.248], [10.209, 9.089, 5.23], [1.811, 3.984, 12.422], [3.256, 3.724, 11.634], [6.171, 10.5, 5.796], [0.667, 1.459, 7.686], [8.506, 5.965, 10.213], [4.592, 4.52, 12.141], [4.301, 7.901, 9.885], [5.818, 1.536, 5.334], [7.659, 10.104, 5.22], [1.819, 3.884, 7.936], [4.148, 8.184, 5.884], [5.887, 1.155, 8.535], [1.2, 8.951, 5.944], [4.926, 4.071, 5.781], [9.696, 1.158, 8.276], [5.078, 9.391, 5.294], [9.696, 4.806, 12.32], [6.14, 4.435, 11.653], [1.77, 10.483, 5.956], [5.759, 2.565, 7.744], [2.862, 0.442, 16.181], [4.33, 2.523, 23.356], [0.33, 9.527, 21.768], [9.416, 1.496, 15.262], [5.626, 6.16, 15.529], [3.182, 8.003, 18.477], [6.996, 7.773, 22.253], [1.552, 2.607, 17.721], [4.333, 6.022, 23.355], [3.187, 0.774, 23.778], [1.55, 4.43, 20.107], [5.629, 7.772, 23.725], [3.758, 5.994, 18.3], [0.332, 6.025, 21.767], [5.58, 9.526, 21.769], [0.029, 0.548, 17.62], [0.377, 4.273, 23.722], [8.106, 2.523, 21.964], [8.108, 6.024, 21.962], [2.77, 4.091, 18.545], [4.328, 4.245, 19.951], [7.132, 5.513, 12.382], [6.552, 0.848, 20.019], [5.583, 2.658, 19.598], [6.968, 7.751, 20.164], [1.842, 9.289, 17.798], [8.436, 4.274, 23.775], [0.49, 6.06, 19.593], [5.578, 2.525, 21.769], [3.188, 7.774, 23.777], [8.18, 7.185, 16.47], [1.722, 7.548, 19.971], [0.327, 2.522, 21.765], [9.582, 2.522, 23.352], [3.186, 4.274, 23.78], [7.691, 9.307, 14.656], [5.628, 4.272, 23.725], [9.584, 9.522, 23.356], [9.022, 4.179, 16.774], [9.581, 6.022, 23.352], [0.38, 0.774, 23.724], [9.907, 5.998, 16.571], [1.745, 4.274, 22.252], [2.858, 9.524, 21.965], [2.424, 0.764, 18.235], [5.58, 6.023, 21.768], [4.513, 7.838, 19.949], [10.227, 7.621, 17.884], [3.839, 2.188, 18.708], [8.438, 0.775, 23.78], [4.332, 9.524, 23.354], [6.995, 0.774, 22.254], [4.2, 8.203, 16.643], [8.163, 7.701, 18.497], [6.468, 8.315, 15.812], [4.013, 10.005, 18.834], [2.855, 2.524, 21.967], [2.859, 6.022, 21.965], [5.773, 9.49, 19.601], [5.628, 0.775, 23.727], [1.745, 0.773, 22.25], [5.338, 6.006, 19.74], [6.927, 4.213, 20.122], [8.107, 9.524, 21.971], [1.747, 7.774, 22.251], [0.023, 9.279, 15.242], [8.438, 7.771, 23.779], [0.379, 7.775, 23.723], [6.994, 4.274, 22.251], [0.983, 3.537, 15.346], [10.22, 2.507, 16.741], [9.874, 0.726, 19.558], [5.046, 8.382, 14.269], [3.884, 9.886, 15.14], [5.626, 4.993, 16.907], [8.085, 4.096, 18.541], [9.144, 2.457, 18.702], [6.659, 8.946, 17.816], [1.339, 0.734, 19.971], [6.54, 6.083, 18.163], [4.005, 7.036, 15.03], [2.95, 5.655, 14.397], [0.245, 6.452, 14.946], [9.068, 10.346, 14.785], [3.569, 0.284, 13.57], [0.205, 9.236, 17.094], [2.707, 4.003, 15.064], [6.355, 3.471, 17.757], [3.571, 2.869, 14.126], [0.948, 7.925, 14.195], [9.041, 5.742, 18.986], [5.463, 10.337, 15.781], [8.998, 9.534, 19.155], [2.597, 8.396, 14.805], [1.11, 5.39, 17.748]]}, "structure_after_r2SCAN": {"cell_angstrom": [10.5, 10.5, 29.0], "elements": "Si O Si O O Si Si O Si O O O O Si O Si O O O O Si O Si O O Si Si Si O O O O Si O O Si O O O Si O O O Si O Si O O O O O O O Si Si O O O O O O O Si Si Si O Si O O Si O O O Hf O O O Hf Hf O Hf O O O O O O O O O O Hf O O O Hf O O O Hf O O O O O Hf O O O Hf O Hf O Hf Hf O Hf O O O O O Hf Hf O Hf Hf O O O Hf O Hf Hf O O Hf O O O Hf O Hf Hf O W Ga Ga O O O O Ga O O Ga O Ga W O O Ga O O O O O", "tags": "00001100011011111111101000011110101011010100110101001100111000000000110012211121221212212221111111212211222122122122121112221111221221122122211111111111111111111111111", "positions_angstrom": [[4.75, 7.036, 8.567], [2.42, 5.132, 5.821], [0.911, 1.338, 6.086], [9.968, 1.146, 5.317], [8.184, 0.862, 11.972], [7.307, 5.621, 9.211], [4.015, 5.354, 6.199], [6.361, 6.863, 8.777], [9.177, 10.267, 5.75], [10.41, 8.118, 9.977], [5.589, 0.533, 11.956], [8.077, 5.046, 7.92], [0.457, 4.089, 10.162], [3.98, 0.628, 12.059], [6.31, 4.622, 10.038], [10.358, 8.334, 11.604], [3.037, 4.365, 10.16], [9.08, 7.467, 12.195], [4.503, 0.254, 9.126], [2.163, 8.96, 9.049], [1.704, 4.69, 9.312], [4.184, 5.686, 7.808], [3.603, 9.424, 9.692], [8.884, 2.545, 8.032], [4.571, 6.675, 5.411], [6.017, 2.934, 6.174], [1.333, 4.062, 6.415], [6.792, 1.436, 11.429], [1.124, 7.837, 12.442], [3.928, 4.008, 16.646], [3.264, 9.979, 11.191], [9.097, 10.41, 7.39], [0.333, 3.771, 11.754], [2.568, 8.235, 5.43], [3.51, 2.108, 11.559], [8.727, 3.839, 7.058], [10.24, 9.936, 11.992], [6.839, 1.386, 9.799], [7.56, 3.459, 5.969], [8.636, 5.95, 11.831], [10.188, 4.301, 6.421], [6.681, 2.94, 11.976], [1.618, 2.688, 5.58], [0.97, 7.788, 8.783], [1.475, 6.264, 8.978], [9.696, 0.852, 11.421], [4.386, 8.223, 7.507], [10.436, 2.199, 11.952], [6.209, 0.022, 7.426], [9.753, 0.787, 9.819], [0.701, 8.116, 7.248], [10.209, 9.089, 5.23], [1.832, 3.988, 12.409], [3.272, 3.715, 11.636], [6.171, 10.5, 5.796], [0.667, 1.459, 7.686], [8.513, 5.976, 10.216], [4.612, 4.512, 12.127], [4.297, 7.898, 9.884], [5.818, 1.536, 5.334], [7.659, 10.104, 5.22], [1.819, 3.884, 7.936], [4.148, 8.184, 5.884], [5.887, 1.155, 8.535], [1.2, 8.951, 5.944], [4.926, 4.071, 5.781], [9.696, 1.158, 8.276], [5.078, 9.391, 5.294], [9.723, 4.816, 12.315], [6.164, 4.43, 11.655], [1.77, 10.483, 5.956], [5.759, 2.565, 7.744], [3.012, 0.391, 16.26], [4.522, 2.482, 23.447], [0.522, 9.486, 21.859], [9.518, 1.476, 15.402], [5.761, 6.14, 15.643], [3.374, 7.946, 18.557], [7.188, 7.732, 22.344], [1.736, 2.57, 17.815], [4.525, 5.981, 23.446], [3.379, 0.733, 23.869], [1.745, 4.392, 20.197], [5.821, 7.731, 23.816], [4.014, 5.932, 18.337], [0.524, 5.984, 21.858], [5.772, 9.485, 21.86], [0.226, 0.522, 17.716], [0.569, 4.232, 23.813], [8.298, 2.482, 22.055], [8.3, 5.982, 22.053], [2.96, 4.045, 18.65], [4.522, 4.213, 20.046], [7.158, 5.504, 12.387], [6.726, 0.808, 20.107], [5.765, 2.612, 19.687], [7.166, 7.711, 20.246], [2.017, 9.237, 17.909], [8.628, 4.232, 23.866], [0.677, 6.014, 19.694], [5.77, 2.483, 21.86], [3.38, 7.733, 23.868], [8.363, 7.154, 16.543], [1.933, 7.484, 20.049], [0.519, 2.481, 21.856], [9.774, 2.481, 23.443], [3.378, 4.233, 23.871], [7.86, 9.263, 14.742], [5.82, 4.231, 23.816], [9.777, 9.481, 23.447], [9.207, 4.158, 16.883], [9.773, 5.981, 23.444], [0.572, 0.733, 23.816], [10.097, 5.974, 16.659], [1.937, 4.232, 22.343], [3.05, 9.483, 22.056], [2.607, 0.716, 18.337], [5.773, 5.982, 21.859], [4.712, 7.783, 20.018], [10.406, 7.598, 17.962], [4.013, 2.136, 18.831], [8.631, 0.734, 23.871], [4.524, 9.483, 23.445], [7.187, 0.732, 22.345], [4.317, 8.19, 16.685], [8.342, 7.673, 18.565], [6.625, 8.275, 15.884], [4.194, 9.949, 18.926], [3.048, 2.483, 22.058], [3.051, 5.981, 22.056], [5.956, 9.45, 19.691], [5.82, 0.734, 23.818], [1.937, 0.732, 22.341], [5.554, 5.962, 19.833], [7.124, 4.173, 20.212], [8.299, 9.483, 22.062], [1.939, 7.732, 22.342], [0.18, 9.269, 15.339], [8.63, 7.73, 23.87], [0.571, 7.734, 23.814], [7.186, 4.232, 22.342], [1.119, 3.513, 15.439], [10.387, 2.479, 16.85], [10.051, 0.692, 19.65], [5.204, 8.335, 14.334], [4.014, 9.85, 15.191], [5.767, 4.976, 17.022], [8.249, 4.088, 18.621], [9.327, 2.428, 18.8], [6.802, 8.882, 17.888], [1.52, 0.695, 20.062], [6.768, 6.021, 18.253], [4.149, 7.006, 15.089], [3.081, 5.618, 14.498], [0.414, 6.436, 15.022], [9.212, 10.323, 14.924], [3.666, 0.26, 13.616], [0.39, 9.213, 17.188], [2.85, 3.967, 15.169], [6.508, 3.443, 17.854], [3.64, 2.861, 14.14], [1.068, 7.918, 14.248], [9.24, 5.715, 19.069], [5.607, 10.293, 15.808], [9.145, 9.517, 19.218], [2.746, 8.364, 14.798], [1.322, 5.384, 17.839]]}, "run_times": ["melt and quench of 2 cells with the learned potential PET-MAD, 64 runs (167 atoms): 2,090 to 6,713 s each on 4 vCPUs (AMD EPYC, Intel Xeon).", "r²SCAN relaxation, 127 runs (167 atoms): 114 to 1,337 s each on 16 vCPUs (AMD EPYC, Intel Xeon).", "HSE06 single point, 4 runs (167 atoms): 432 to 1,443 s each on 16 vCPUs (AMD EPYC, Intel Xeon)."]}